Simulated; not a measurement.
{"formula": "CaVP2O7", "space_group": "P-1", "property": "phonon spectrum", "method": {"name": "harmonic phonons by finite displacements in r²SCAN+U", "program": "The DFT code for the forces and phonopy 4.13 for the interpolation, with our own scripts for the force constants and sums", "known_error": "In our tests of r²SCAN on magnetic insulators, mostly with a U, the highest optical frequency at Γ, without any longitudinal shift, was typically 1% from the measured one and at worst 35% (17 crystals), and the entropy, which lacks the spins' part, up to 22% too low (4)."}, "notes": ["The force constants are from frozen waves at 8 distinct wavevectors, on a superlattice that is at least 12 Å across.", "The LO–TO splitting is from Born charges and ε∞ found by perturbation theory with PBEsol+U, on the crystal as relaxed in PBEsol+U, with a U of 2.4 eV on V, so the longitudinal modes and the highest frequency are less sure than the rest.", "The optical frequencies at Γ are without the shift of the longitudinal modes.", "The sums over the modes are given whether or not the crystal survives to each temperature, and leave out anharmonicity, thermal expansion and the spins' part.", "An instability between the calculated wavevectors could be missed, as could a weak one to a uniform strain.", "The Debye temperature is that of a Debye spectrum with the same mean frequency, and can lie far from the usual one, which rests on the sound waves.", "The dispersion's lines are in the reciprocal axes of the conventional cell, and run from Γ up to the wave that doubles the primitive cell. A point with * is interpolated, which is least sure for the lowest branches, and can make a real mode imaginary. At ζ = 0 the longitudinal modes have their shift for that direction.", "Wavevectors q are in the reciprocal axes of the conventional cell.", "The remaining notes are on the crystal's structure and ground state.", "In our tests on oxides, the gap in r²SCAN with a U missed measured ones by 0.5 eV on average, and was about as often too wide as too narrow.", "r²SCAN+U can choose the wrong magnetic order, or give one to a crystal that really has none."], "caution": "The crystal's structure or ground state is in some doubt; see the notes after the results.", "values": {"has_imaginary_modes": false, "highest_frequency_cm-1": 1231, "optical_frequencies_at_gamma_cm-1": [88, 116, 117, 123, 130, 140, 153, 170, 172, 184, 187, 202, 206, 207, 221, 222, 224, 256, 264, 266, 274, 282, 284, 297, 300, 321, 323, 360, 366, 378, 392, 402, 415, 433, 440, 484, 492, 522, 535, 538, 541, 546, 561, 562, 585, 610, 614, 734, 751, 940, 944, 1001, 1022, 1035, 1041, 1057, 1057, 1094, 1112, 1134, 1135, 1165, 1179], "highest_longitudinal_frequency_at_gamma_cm-1": 1231, "frequencies_at_zone_boundary_cm-1": {"q = (1/2, 1/2, 0)": [55, 87, 106, 123, 125, 147, 159, 162, 166, 167, 168, 183, 188, 191, 207, 212, 218, 226, 230, 237, 242, 242, 252, 258, 271, 272, 295, 304, 306, 327, 356, 360, 371, 387, 414, 416, 442, 444, 492, 495, 518, 523, 532, 542, 564, 577, 578, 583, 608, 615, 745, 751, 943, 945, 1005, 1020, 1041, 1043, 1054, 1063, 1094, 1096, 1149, 1157, 1187, 1224], "q = (1/2, 0, 0)": [74, 81, 87, 96, 122, 122, 133, 142, 146, 160, 171, 176, 185, 186, 188, 188, 197, 217, 226, 233, 245, 259, 271, 271, 279, 281, 285, 302, 318, 322, 359, 360, 390, 404, 409, 420, 442, 445, 486, 493, 515, 526, 541, 542, 549, 562, 588, 590, 618, 618, 742, 749, 948, 975, 1006, 1014, 1040, 1051, 1058, 1060, 1100, 1129, 1130, 1147, 1176, 1186], "q = (0, 0, 1/2)": [74, 85, 90, 100, 102, 120, 121, 151, 153, 157, 170, 173, 179, 184, 195, 208, 216, 226, 236, 238, 242, 254, 262, 281, 285, 286, 300, 305, 313, 314, 356, 374, 380, 395, 413, 414, 428, 438, 484, 493, 525, 526, 533, 547, 553, 561, 590, 590, 614, 616, 736, 750, 943, 944, 1010, 1021, 1040, 1041, 1056, 1094, 1118, 1120, 1134, 1158, 1167, 1186], "q = (0, 1/2, 0)": [82, 84, 91, 98, 101, 127, 147, 157, 163, 170, 170, 180, 184, 191, 210, 217, 222, 236, 237, 242, 252, 259, 264, 265, 270, 273, 287, 292, 308, 319, 358, 365, 385, 398, 409, 417, 428, 431, 491, 500, 523, 532, 535, 542, 556, 563, 570, 579, 609, 620, 745, 748, 947, 948, 1006, 1014, 1037, 1039, 1057, 1066, 1090, 1096, 1153, 1161, 1197, 1221], "q = (1/2, 0, 1/2)": [86, 88, 89, 94, 118, 120, 131, 135, 150, 157, 162, 178, 179, 195, 207, 210, 218, 229, 234, 238, 241, 242, 260, 267, 272, 289, 294, 298, 311, 314, 356, 373, 387, 394, 411, 426, 440, 441, 481, 494, 518, 520, 536, 537, 561, 565, 573, 584, 619, 625, 738, 752, 955, 960, 998, 1022, 1038, 1044, 1062, 1076, 1104, 1124, 1133, 1154, 1171, 1186], "q = (1/2, 1/2, 1/2)": [88, 89, 108, 111, 126, 140, 141, 151, 152, 170, 183, 191, 191, 199, 214, 217, 224, 225, 229, 234, 250, 252, 262, 267, 271, 277, 293, 297, 302, 312, 357, 364, 374, 388, 411, 423, 444, 449, 486, 495, 519, 520, 534, 538, 552, 571, 576, 580, 618, 618, 734, 758, 941, 945, 1009, 1025, 1039, 1046, 1054, 1067, 1094, 1097, 1154, 1157, 1178, 1223], "q = (0, 1/2, 1/2)": [91, 95, 98, 114, 136, 141, 146, 160, 166, 169, 174, 180, 196, 203, 213, 213, 221, 226, 236, 242, 248, 249, 258, 266, 266, 279, 281, 297, 302, 315, 362, 366, 388, 405, 410, 414, 430, 431, 486, 490, 520, 527, 538, 542, 549, 571, 573, 586, 613, 619, 742, 749, 949, 950, 998, 1018, 1039, 1041, 1061, 1061, 1093, 1101, 1156, 1179, 1191, 1199]}, "dispersion_cm-1": {"(ζ, 0, 0)": {"ζ = 0": [0, 0, 0, 88, 116, 119, 123, 140, 149, 153, 172, 176, 185, 187, 202, 206, 212, 221, 224, 225, 256, 264, 268, 274, 284, 294, 299, 300, 321, 324, 360, 367, 381, 392, 402, 415, 433, 441, 484, 493, 522, 536, 541, 543, 561, 563, 585, 599, 613, 614, 734, 751, 940, 975, 1001, 1022, 1041, 1057, 1057, 1064, 1094, 1129, 1135, 1147, 1176, 1179], "ζ = 1/4*": [39, 54, 70, 99, 112, 126, 133, 138, 147, 152, 167, 177, 180, 190, 191, 201, 209, 223, 227, 231, 238, 263, 266, 273, 286, 289, 294, 302, 319, 323, 359, 364, 378, 404, 407, 417, 439, 440, 487, 491, 518, 532, 540, 544, 556, 561, 586, 595, 615, 617, 738, 750, 944, 975, 1004, 1018, 1039, 1053, 1058, 1062, 1097, 1129, 1133, 1147, 1176, 1183], "ζ = 1/2": [74, 81, 87, 96, 122, 122, 133, 142, 146, 160, 171, 176, 185, 186, 188, 188, 197, 217, 226, 233, 245, 259, 271, 271, 279, 281, 285, 302, 318, 322, 359, 360, 390, 404, 409, 420, 442, 445, 486, 493, 515, 526, 541, 542, 549, 562, 588, 590, 618, 618, 742, 749, 948, 975, 1006, 1014, 1040, 1051, 1058, 1060, 1100, 1129, 1130, 1147, 1176, 1186]}, "(0, ζ, 0)": {"ζ = 0": [0, 0, 0, 88, 116, 123, 125, 130, 140, 153, 171, 172, 185, 187, 202, 206, 207, 221, 222, 228, 256, 264, 270, 274, 282, 284, 300, 311, 321, 350, 360, 367, 383, 392, 402, 421, 433, 440, 484, 500, 522, 536, 539, 541, 554, 561, 563, 585, 614, 614, 740, 751, 940, 949, 1005, 1022, 1038, 1041, 1057, 1057, 1094, 1121, 1135, 1160, 1179, 1218], "ζ = 1/4*": [42, 56, 93, 102, 109, 118, 127, 147, 153, 165, 169, 176, 184, 190, 195, 208, 212, 227, 230, 237, 252, 261, 267, 270, 277, 287, 291, 302, 318, 335, 359, 366, 384, 395, 405, 419, 431, 436, 487, 500, 522, 533, 538, 541, 554, 564, 565, 583, 611, 618, 742, 750, 943, 949, 1005, 1019, 1037, 1039, 1056, 1064, 1092, 1106, 1150, 1157, 1189, 1220], "ζ = 1/2": [82, 84, 91, 98, 101, 127, 147, 157, 163, 170, 170, 180, 184, 191, 210, 217, 222, 236, 237, 242, 252, 259, 264, 265, 270, 273, 287, 292, 308, 319, 358, 365, 385, 398, 409, 417, 428, 431, 491, 500, 523, 532, 535, 542, 556, 563, 570, 579, 609, 620, 745, 748, 947, 948, 1006, 1014, 1037, 1039, 1057, 1066, 1090, 1096, 1153, 1161, 1197, 1221]}, "(0, 0, ζ)": {"ζ = 0": [0, 0, 0, 88, 116, 117, 123, 138, 140, 153, 172, 174, 185, 188, 202, 206, 209, 221, 223, 232, 256, 265, 274, 280, 283, 284, 297, 300, 321, 344, 360, 370, 379, 392, 402, 416, 433, 441, 484, 492, 522, 535, 541, 545, 549, 563, 585, 586, 611, 614, 735, 751, 940, 947, 1013, 1022, 1039, 1041, 1057, 1094, 1101, 1124, 1135, 1148, 1179, 1182], "ζ = 1/4*": [43, 52, 80, 97, 108, 118, 130, 138, 144, 158, 166, 177, 184, 189, 191, 196, 216, 221, 232, 243, 248, 259, 265, 280, 283, 288, 299, 300, 315, 333, 358, 372, 379, 393, 408, 415, 432, 439, 484, 493, 522, 532, 535, 547, 552, 563, 587, 588, 613, 615, 735, 751, 941, 946, 1012, 1021, 1040, 1041, 1056, 1094, 1110, 1123, 1134, 1152, 1173, 1184], "ζ = 1/2": [74, 85, 90, 100, 102, 120, 121, 151, 153, 157, 170, 173, 179, 184, 195, 208, 216, 226, 236, 238, 242, 254, 262, 281, 285, 286, 300, 305, 313, 314, 356, 374, 380, 395, 413, 414, 428, 438, 484, 493, 525, 526, 533, 547, 553, 561, 590, 590, 614, 616, 736, 750, 943, 944, 1010, 1021, 1040, 1041, 1056, 1094, 1118, 1120, 1134, 1158, 1167, 1186]}}, "density_of_states": {"bin_width_cm-1": 100, "percent_of_modes": [4, 18, 20, 10, 9, 12, 3, 3, 0, 3, 11, 7, 1]}, "mean_frequency_cm-1": 491, "mean_frequency_by_element_cm-1": {"Ca": 197, "V": 241, "P": 647, "O": 524}, "debye_temperature_of_the_mean_frequency_K": 942, "widest_gap_cm-1": 181, "branch_groups": [{"branches": 38, "range_cm-1": [0, 449], "kinetic_energy_percent": {"O": 58, "Ca": 16, "V": 15, "P": 11}}, {"branches": 2, "range_cm-1": [481, 500], "kinetic_energy_percent": {"O": 87, "P": 12}}, {"branches": 10, "range_cm-1": [515, 625], "kinetic_energy_percent": {"O": 75, "P": 23}}, {"branches": 2, "range_cm-1": [732, 758], "kinetic_energy_percent": {"O": 53, "P": 47}}, {"branches": 2, "range_cm-1": [939, 980], "kinetic_energy_percent": {"O": 83, "P": 17}}, {"branches": 2, "range_cm-1": [998, 1025], "kinetic_energy_percent": {"O": 84, "P": 16}}, {"branches": 10, "range_cm-1": [1035, 1231], "kinetic_energy_percent": {"O": 63, "P": 37}}], "zero_point_energy_meV_per_atom": 91.3, "vibrational_free_energy_meV_per_atom": {"50 K": 91, "100 K": 90, "200 K": 83, "298 K": 70, "600 K": -3, "1000 K": -150}, "vibrational_entropy_J_per_K_mol_atoms": {"50 K": 0.8, "100 K": 3.6, "200 K": 10.2, "298 K": 16.0, "600 K": 29.4, "1000 K": 40.9}, "isochoric_heat_capacity_J_per_K_mol_atoms": {"50 K": 2.1, "100 K": 6.4, "200 K": 12.7, "298 K": 16.3, "600 K": 21.5, "1000 K": 23.5}, "isochoric_specific_heat_at_298_K_J_per_g_K": 0.678, "mean_on_site_force_constant_N_per_m": {"Ca": 114, "V": 201, "P": 1031, "O": 363}, "rms_displacement_along_one_axis_at_298_K_Å": {"Ca": 0.099, "V": 0.071, "P": 0.069, "O": 0.091}, "rms_displacement_along_one_axis_at_0_K_Å": {"Ca": 0.052, "V": 0.041, "P": 0.04, "O": 0.057}, "rms_displacement_by_axis_at_298_K_Å": {"Ca": {"a": 0.112, "b": 0.083, "c": 0.102}, "V": {"a": 0.073, "b": 0.072, "c": 0.069}, "P": {"a": 0.073, "b": 0.065, "c": 0.068}, "O": {"a": 0.096, "b": 0.087, "c": 0.09}}}, "structure": {"cell": {"a": 6.606, "b": 6.59, "c": 6.493, "alpha": 82.97, "beta": 87.29, "gamma": 66.02}, "sites": [["Ca", "2i", 0.1896, 0.2636, 0.3715], ["V", "2i", 0.2224, 0.8988, 0.8509], ["P", "2i", 0.2585, 0.7646, 0.3572], ["P", "2i", 0.3215, 0.3631, 0.8725], ["O", "2i", 0.1388, 0.9457, 0.178], ["O", "2i", 0.1403, 0.6182, 0.4351], ["O", "2i", 0.1468, 0.6003, 0.8733], ["O", "2i", 0.2571, 0.2079, 0.7636], ["O", "2i", 0.3051, 0.8839, 0.5248], ["O", "2i", 0.4239, 0.2578, 0.086], ["O", "2i", 0.4844, 0.6002, 0.2684]], "relaxed_in": "r²SCAN+U (U = 1 eV on V)", "starting_structure": "a calculated one from the Materials Project"}, "ground_state": {"method": "r²SCAN+U", "program": "dft", "energy_above_hull_meV_per_atom": 0, "magnetic_order": "antiferromagnetic"}, "notes_on_the_results": {"notes": ["The zone's boundary is listed only where a wave doubles the cell. The softest mode there has 43% of its kinetic energy on O, 26% on Ca, 16% on P and 15% on V. O moves furthest.", "The forces are those of its calculated antiferromagnetic order at 0 K.", "The remaining notes are on the crystal's structure and ground state.", "The crystal's relaxation moved far from the starting structure."]}, "run_times": {"this_property": ["r²SCAN+U single point, 298 runs (spin-polarised): from 16 s (44 atoms, 32 k-points) to 2.5 min (88 atoms, 16 k-points) on 16 vCPUs, summing to 4.0 h.", "PBEsol+U single point, 2 runs (44 atoms, spin-polarised): 10 s (18 k-points) and 27 s (90 k-points) on 16 vCPUs (AMD EPYC).", "PBEsol+U relaxation (44 atoms, 18 k-points, spin-polarised, 7 steps): 20 s on 16 vCPUs (AMD EPYC).", "PBEsol+U single point with band energies, 2 runs (44 atoms, 90 k-points, spin-polarised): 51 s (bands at 52 k-points) and 75 s (bands at 87 k-points) on 16 vCPUs (AMD EPYC).", "PBEsol+U DFPT permittivity and Born charges with their ground state (44 atoms, 32 k-points, further k-points of its own for the field's response, spin-polarised): 1.9 min on 16 vCPUs (AMD EPYC).", "phonopy, phonon spectrum and thermal properties from given force constants (22 atoms): 36 s on 4 vCPUs (Intel Xeon).", "phonopy, phonon density of states from given force constants (22 atoms): 13 s on 4 vCPUs (Intel Xeon).", "phonopy, phonon dispersion from given force constants (22 atoms): 2 s on 4 vCPUs (Intel Xeon).", "Together these used 65 vCPU-hours."]}}